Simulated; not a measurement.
{"formula": "CH3NH3SnBr3", "space_group": "Pm", "property": "band gap", "method": {"name": "HSE06, without phonons or spin–orbit coupling, but for the values that name the coupling", "program": "dft", "known_error": "In our tests on 150 semiconductors to which it gave 1 to 4 eV, HSE06 missed the measured gap by 0.3 eV on average, and was up to about 1 eV too narrow in ionic ones."}, "notes": ["The change that spin–orbit coupling makes to the gap is from HSE06 made self-consistent with it.", "If this is a halide perovskite, its gap with the coupling is far too narrow: in our tests by 0.5 eV with germanium, and in static cubic cells by 1.1 to 2.1 with tin and 1.5 with lead.", "Coordinates of k are in the reciprocal axes of the conventional cell."], "caution": "The crystal's structure or ground state is in some doubt; see the notes after the results.", "structure": {"cell": {"a": 5.846, "b": 5.796, "c": 5.934, "beta": 97.4}, "sites": [["N", "1a", 0, 0, 0], ["H", "1a", 0.1042, 0, 0.153], ["H", "1a", 0.0245, 0, 0.6497], ["H", "2c", 0.2481, 0.1542, 0.8202], ["H", "2c", 0.8962, 0.1437, 0.9943], ["Sn", "1b", 0.5802, 0.5, 0.378], ["C", "1a", 0.1412, 0, 0.808], ["Br", "1a", 0.5573, 0, 0.3512], ["Br", "1b", 0.1058, 0.5, 0.3606], ["Br", "1b", 0.6555, 0.5, 0.8472]], "relaxed_in": "r²SCAN+rVV10", "starting_structure": "a calculated one from the Alexandria database"}, "values": {"band_gap_eV": 1.27, "gap_type": "direct", "valence_top_at": "zone-boundary point k = (0.5, 0.5, −0.5)", "conduction_bottom_at": "zone-boundary point k = (0.5, 0.5, −0.5)", "least_direct_gap_eV": 1.27, "band_gap_with_spin_orbit_eV": 1.0, "least_direct_gap_with_spin_orbit_eV": 1.0}, "ground_state": {"method": "r²SCAN+rVV10", "program": "dft", "energy_above_hull_meV_per_atom": 41, "band_gap_eV": 0.99, "band_gap_with_spin_orbit_eV": 0.74, "magnetic_order": "none"}, "notes_on_the_results": {"notes": ["The remaining notes are on the crystal's structure and ground state.", "The crystal's relaxation moved far from the starting structure."]}, "run_times": {"this_property": ["HSE06 single point with band energies, 2 runs (12 atoms, bands at 2 k-points): 8 s (3×3×3 k-mesh) and 26 s (90 k-points) on 16 vCPUs (Intel Xeon).", "HSE06+SOC single point with band energies (12 atoms, 3×3×3 k-mesh, bands at 2 k-points): 45 s on 16 vCPUs (Intel Xeon).", "Together these used 21 vCPU-minutes."]}}